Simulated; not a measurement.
{"formula": "HfMoO4", "space_group": "I4_1/amd", "property": "effective masses", "method": {"name": "r²SCAN+U without spin–orbit coupling or phonons, as the bare bands' conductivity masses, averaged over each edge's carriers at 300 K", "program": "The DFT code and BoltzTraP2 26.3.1", "known_error": "We have no test on magnets, whose masses depend strongly on the functional and the U."}, "notes": ["A carrier's mass is the harmonic mean over directions.", "The distance to the next band is the least at one k-point, among the states within 0.1 eV of the edge.", "A density-of-states mass is that of one band with both spins which would hold as many carriers.", "The moments are held in their order, which a real crystal may have lost at 300 K. Another order, even of nearly the same energy, can halve or double a heavy mass.", "These masses can depend strongly on the U, and with the same U two codes differed by a quarter in one of our tests. Real carriers in such a crystal may hop as small polarons, which are left out.", "Coordinates of k are in the reciprocal axes of the conventional cell.", "The remaining notes are on the crystal's structure and ground state.", "The gap in r²SCAN+U may be too narrow, but a U on Mo or W can also open a gap in a crystal that is really a metal.", "r²SCAN+U can choose the wrong magnetic order, or give one to a crystal that really has none."], "caution": "Some of these results are doubtful; see the notes after them.", "values": {"electron_mass_mₑ": 1.1, "electron_masses_by_direction_mₑ": {"in the ab plane": 0.8, "along c": 7.0}, "electron_density_of_states_mass_mₑ": 2.3, "effective_density_of_conduction_states_at_300_K_per_cm3": 8.6e+19, "conduction_bottom_at": "near k = (0.44, 0.44, 0)", "distance_to_the_next_conduction_band_of_its_spin_eV": 0.0, "distance_to_the_conduction_bottom_of_the_other_spin_eV": 0.48, "hole_mass_mₑ": 2.0, "hole_masses_by_direction_mₑ": {"in the ab plane": 2.4, "along c": 1.5}, "hole_density_of_states_mass_mₑ": 3.1, "effective_density_of_valence_states_at_300_K_per_cm3": 1.4e+20, "valence_top_at": "zone-boundary point k = (0.5, 0, 0.5)", "distance_to_the_next_valence_band_of_its_spin_eV": 0.04, "distance_to_the_valence_top_of_the_other_spin_eV": 0.42}, "structure": {"origin_choice": 2, "cell": {"a": 5.002, "c": 10.005}, "sites": [["Hf", "4a", 0, 0.75, 0.125], ["Mo", "4b", 0, 0.25, 0.375], ["O", "16f", 0.2544, 0, 0]], "relaxed_in": "r²SCAN+U (U = 2.7 eV on Mo)", "starting_structure": "a calculated one from the Alexandria database"}, "ground_state": {"method": "r²SCAN+U", "program": "dft", "energy_above_hull_meV_per_atom": 50, "magnetic_order": "ferromagnetic"}, "notes_on_the_results": {"notes": ["HSE06 puts the conduction bottom at Γ, so the electrons' masses may differ from these.", "The remaining notes are on the crystal's structure and ground state.", "The gap depends on the magnetic order: on the k-points of the final runs in r²SCAN+U, an order with opposed spins at +1.9 meV per Mo has a gap about 0.4 eV wider than the given order's."]}, "run_times": {"this_property": ["r²SCAN+U single point with band energies, 6 runs (12 atoms, 288 k-points, spin-polarised): from 11 s (bands at 138 k-points) to 22 s (bands at 249 k-points) on 16 vCPUs (AMD EPYC), summing to 94 s.", "BoltzTraP2, band interpolation and Boltzmann transport (12 atoms, 7 bands, 660 irreducible k-points): 29 s on 4 vCPUs (AMD EPYC).", "Together these used 27 vCPU-minutes."]}}